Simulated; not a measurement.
{"formula": "Y2AlCrO6", "space_group": "P2_1/c", "property": "effective masses", "method": {"name": "r²SCAN+U without spin–orbit coupling or phonons, as the bare bands' conductivity masses, averaged over each edge's carriers at 300 K", "program": "The DFT code and BoltzTraP2 26.3.1"}, "notes": ["A carrier's mass is the harmonic mean over directions.", "The distance to the next band is the least at one k-point, among the states within 0.1 eV of the edge.", "The masses are averaged over magnetic domains.", "The moments are held in their order, which a real crystal may have lost at 300 K. Another order, even of nearly the same energy, can halve or double a heavy mass.", "These masses can depend strongly on the U, and with the same U two codes differed by a quarter in one of our tests. Real carriers in such a crystal may hop as small polarons, which are left out.", "The remaining notes are on the crystal's structure and ground state.", "In our tests on oxides, the gap in r²SCAN with a U missed measured ones by 0.5 eV on average, and was about as often too wide as too narrow.", "r²SCAN+U can choose the wrong magnetic order, or give one to a crystal that really has none."], "caution": "Some of these results are doubtful; see the notes after them.", "values": {"electron_mass_mₑ": 5.9, "electron_masses_by_direction_mₑ": {"along b": 4.6, "at 13° from the normal to the bc plane": 6.0, "at 13° from c": 7.9}, "electron_density_of_states_mass_mₑ": 5.5, "effective_density_of_conduction_states_at_300_K_per_cm3": 3.3e+20, "distance_to_the_next_conduction_band_of_its_spin_eV": 0.0, "hole_mass_mₑ": 5.8, "hole_masses_by_direction_mₑ": {"at 10° from [10−1]": 3.9, "along b": 7.3, "at 25° from [101]": 8.1}, "hole_density_of_states_mass_mₑ": 5.1, "effective_density_of_valence_states_at_300_K_per_cm3": 2.9e+20, "distance_to_the_next_valence_band_of_its_spin_eV": 0.01}, "structure": {"cell": {"a": 5.217, "b": 5.436, "c": 9.102, "beta": 124.91}, "sites": [["Y", "4e", 0.265, 0.0611, 0.75], ["Al", "2a", 0, 0, 0], ["Cr", "2d", 0.5, 0, 0.5], ["O", "4e", 0.1481, 0.0293, 0.2442], ["O", "4e", 0.2447, 0.7068, 0.051], ["O", "4e", 0.3443, 0.1963, 0.049]], "relaxed_in": "r²SCAN+U (U = 1 eV on Cr)", "starting_structure": "a calculated one from the Open Quantum Materials Database"}, "ground_state": {"method": "r²SCAN+U", "program": "dft", "energy_above_hull_meV_per_atom": 3, "magnetic_order": "antiferromagnetic", "kind_of_order_is_decided_in_this_method": false}, "notes_on_the_results": {"notes": ["The magnetic cell is twice as large as the crystal's primitive cell. That folds the bands, so the next band can be the same one, brought from another wavevector.", "The remaining notes are on the crystal's structure and ground state.", "The magnetic order is undecided, since the lowest states are too close to rank with confidence.", "The gap depends on the order: in r²SCAN+U and on the same k-points, another state, with a net moment of 3.0 μB per formula unit, has a gap that is 0.23 eV narrower."], "on_the_method": {"known_error": "We have no test on magnets or on bands as narrow as its electrons' and holes', whose masses depend strongly on the functional and the U, and whose real carriers often hop as small polarons."}}, "run_times": {"this_property": ["r²SCAN+U single point with band energies, 5 runs (40 atoms, 96 k-points, spin-polarised): from 55 s (bands at 14 k-points) to 3.7 min (bands at 320 k-points) on 16 vCPUs (AMD EPYC), summing to 11 min.", "BoltzTraP2, band interpolation and Boltzmann transport (40 atoms, 24 bands, 325 irreducible k-points): 7 s on 4 vCPUs (Intel Xeon).", "Together these used 3.0 vCPU-hours."]}}